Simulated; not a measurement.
{"subject": "Diffusion of one Si adatom on bare monoclinic HfO₂(-111)", "series": ["Adatoms on bare monoclinic HfO₂(-111), in which the adatom changes", "Si adatoms on bare faces of compounds and semiconductors, in which the substrate changes"], "substrate": "The cell has Hf₃₆O₇₂ and one adatom, in 11.87 × 12.09 Å at 114°, and is 24.3 Å high. The slab was cut from the bulk crystal, with 3 trilayers, of which the lowest is held. Its back is bare. Its lattice constants are r²SCAN+rVV10's. The clean slab was relaxed in each semilocal method, also from one random shake, which found nothing lower by over 0.02 eV.", "method": {"r²SCAN+rVV10": "Plane-wave PAW in the DFT code, with a cutoff of 570 eV (the middle of a smooth one), 2 × 2 k-points centred on Γ, Gaussian smearing of 0.01 eV extrapolated to zero, and a dipole correction. Spin is collinear, with a free moment. Each site and saddle is converged to 0.03 eV/Å on DFT's own forces, and each saddle's DFT curvature along its path is negative or nearly zero, unless a doubt says otherwise. Forces had an SCF tolerance of 1e-6 eV an atom, which is looser than the default. Each energy had the default, and the program's search for lower electronic states.", "rev-vdW-DF2": "Converged in the same way in the same cell, with a cutoff of 510 eV. r²SCAN+rVV10's points didn't give its barriers, so it had a search of its own, from those paths.", "PBEsol": "Converged in the same way in the same cell, with a cutoff of 510 eV. r²SCAN+rVV10's points didn't give its barriers, so it had a search of its own, from those paths.", "HSE06+D3(BJ)": "Single points on r²SCAN+rVV10's structures, at 510 eV, with the search for lower electronic states. D3 has its published weights, under which its coefficients can jump along a path, so the barriers are HSE06's without it. Only each route's highest saddle was repeated.", "search": "The learned potential PET-MAD-S v1.6.0, corrected to this case's 238 r²SCAN+rVV10 points, proposed the structures. From 31 unlike places it found 12 sites and traced 30 paths between sites. Exchange with the surface's atoms isn't covered. Every energy here is DFT's, but which sites a saddle joins, and the stability of each point in other directions, rest on that corrected potential. Routes that stop at a minimum beneath the surface weren't sought.", "left_out": "The energies have no zero-point or thermal part, and no spin–orbit coupling. The cell is neutral, and the surface has no defects but those named."}, "known_errors": ["Against 87 measured barriers on flat faces, mostly of metals, r²SCAN+rVV10's median error is 26% (0.08 eV), more often too high than too low, which misses our mark of 20%. Between cases that share an adatom or a substrate and differ by over 0.1 eV, it has the right order in 169 of 186 pairs, with a mean error of 47% of the mean difference. The measurements have errors too, and those of different laboratories sometimes differ severalfold. Only 9 of them aren't on metals (Ge(001), Si(001), TiO2(110), graphene), and there the median error is 31% (0.09 eV), or 26% in PBEsol.", "Against 26 measured adsorption energies of metal atoms, nearly all on metals, r²SCAN+rVV10's median error is 26% (0.53 eV; always guessing the measured median gives 15%), and it binds too strongly in 21. That misses our mark of 10%.", "A harder search from other starts, begun on another potential, was made for 19 random cases of this sort (4 slower ones, on the less symmetric faces above all, had not ended, and may do worse). It changed 1 of 18 barriers by over 0.03 eV (+0.12 eV), and 3 more had a value in only one of the searches. Rearranged structures are only met by chance, and it met one over 0.1 eV below the usual search's lowest in 4 of those cases. In one its lowest site was 0.1 eV (3%) lower.", "Thicker or wider slabs of this sort weren't tried with an adatom."], "meanings": "An adsorption energy is from the clean slab and the free atom, and is negative where the atom binds. A barrier for hopping is the highest saddle on the lowest route that was found from the adatom's lowest site to a copy of it, less that site's energy. A structure counts as rearranged, and not as a site, if an atom of the slab has left its place, or if the adatom lies over 2 Å below where it would touch the slab from above (by covalent radii).", "doubts": ["Some of these results are doubtful; see the notes after them."], "energies_eV": {"barrier for hopping, in the easiest direction": {"r²SCAN+rVV10": 1.031, "rev-vdW-DF2": 0.967, "PBEsol": 1.067, "HSE06": 1.061}, "barrier for hopping, in any other direction": {"r²SCAN+rVV10": 1.304, "PBEsol": 1.593, "HSE06": 1.316}, "adsorption energy": {"r²SCAN+rVV10": -3.197, "rev-vdW-DF2": -3.107, "PBEsol": -3.472, "HSE06+D3(BJ)": -3.275}}, "not_found": ["rev-vdW-DF2 has no barrier for hopping in any other direction, as its search was stopped before it had converged both the site and the saddle."], "agreement_between_methods": ["The barrier for hopping spans 0.100 eV among these 4 methods, or 10% of their mean size.", "The adsorption energy spans 0.365 eV among these 4 methods, or 11% of their mean size.", "They agree on the sign of each energy that more than one of them gives."], "rates_per_second": {"about": "At 25, 100, 250 and 400 °C, for crossing one copy of that saddle from the site that its barrier counts from, by transition-state theory with no tunnelling or recrossing. Every method takes r²SCAN+rVV10's prefactors, which treat the adatom alone, on a held slab, as a quantum harmonic oscillator. The prefactors haven't been checked against measurements, and an error of 0.1 eV in a barrier changes a rate 49-fold at 25 °C and 5.6-fold at 400 °C.", "hopping, in the easiest direction": {"prefactor": "1.5e13, 1.4e13, 1.4e13, 1.3e13 (from vibrations of 8.8, 9.2 and 12.0 THz at the site, and 6.7 and 11.0 THz across the saddle)", "r²SCAN+rVV10": "5.6e-5, 1.7e-1, 1.6e3, 2.6e5", "rev-vdW-DF2": "6.8e-4, 1.2e0, 6.6e3, 7.7e5", "PBEsol": "1.4e-5, 5.5e-2, 7.2e2, 1.4e5", "HSE06": "1.7e-5, 6.7e-2, 8.2e2, 1.5e5", "fastest_over_slowest": "49, 22, 9.2, 5.6"}, "hopping, in any other direction": {"prefactor": "1.8e13, 1.8e13, 1.7e13, 1.6e13 (from vibrations of 8.8, 9.2 and 12.0 THz at the site, and 5.2 and 11.7 THz across the saddle)", "r²SCAN+rVV10": "1.7e-9, 4.3e-5, 4.6e0, 2.8e3", "PBEsol": "2.2e-14, 5.3e-9, 7.5e-3, 1.9e1", "HSE06": "1.1e-9, 2.9e-5, 3.5e0, 2.3e3", "fastest_over_slowest": "7.7e4, 8.0e3, 6.1e2, 1.5e2"}}, "routes_in_r²SCAN+rVV10": {"barrier for hopping, in the easiest direction": "On the corrected potential the route has 6 moves, of 1.9, 0.7, 1.0, 2.2, 2.1 and 1.4 Å, and advances by (0.7, 7.4) Å.", "barrier for hopping, in any other direction": "On the corrected potential the route has 6 moves, of 1.8, 1.1, 2.0, 1.8, 2.1 and 1.4 Å, and advances by (6.3, 3.7) Å."}, "sites_and_saddles_in_r²SCAN+rVV10": {"lowest site": {"nearest_neighbours_A": "1 O at 1.77, 1 O at 1.93, 1 Hf at 2.71, 1 Hf at 2.72, 1 Hf at 2.99", "height_over_the_clean_slab's_outermost_atom_A": 0.38, "most_displaced_atom_of_the_slab": "O, by 0.42 Å", "adatom's_Bader_charge_e": 0.62, "adatom's_Hirshfeld_moment_muB": 0.0, "highest_filled_and_lowest_empty_level_at_the_sampled_k_points_from_the_vacuum_eV": {"r²SCAN+rVV10": [-4.5, -2.5], "HSE06+D3(BJ)": [-4.73, -2.08]}, "atoms_around_the_adatom_A": "Si 0.00 0.00 0.00; O 0.06 1.73 -0.34; O -0.11 -0.29 -1.90; Hf 1.39 1.26 -1.95; Hf -2.08 -0.95 -1.47; Hf 1.18 -2.12 -1.75; O -2.63 1.22 -0.93; O -0.75 -2.65 -1.31; O 3.15 1.26 -0.87; O 2.40 -0.57 -2.53; Hf -1.42 2.97 -1.34; O -0.37 2.34 -2.87; O 3.11 -2.60 -0.98; O -3.22 -2.53 -0.80"}, "saddle of the hop in the easiest direction": {"energy_over_the_lowest_site_eV": 1.031, "nearest_neighbours_A": "1 O at 1.78, 1 Hf at 2.69, 1 O at 2.84, 1 O at 2.92, 1 Hf at 3.00", "height_over_the_clean_slab's_outermost_atom_A": 0.77, "most_displaced_atom_of_the_slab": "O, by 0.20 Å", "adatom's_Bader_charge_e": 0.42, "adatom's_Hirshfeld_moment_muB": -0.01, "highest_filled_and_lowest_empty_level_at_the_sampled_k_points_from_the_vacuum_eV": {"r²SCAN+rVV10": [-4.82, -3.43], "HSE06+D3(BJ)": [-5.03, -3.15]}, "adatom's_rough_share_of_the_motion_along_the_path": 0.87, "atoms_around_the_adatom_A": "Si 0.00 0.00 0.00; O -0.47 -0.32 -1.69; Hf 1.57 0.23 -2.17; O 0.28 2.00 -2.00; O -0.27 -2.81 -0.76; Hf -1.77 1.50 -1.90; O -2.92 -0.13 -1.31; Hf -1.86 -2.05 -1.69; O 1.86 -1.77 -2.69; O 3.46 -0.20 -1.41"}, "saddle of the hop in another direction": {"energy_over_the_lowest_site_eV": 1.304, "nearest_neighbours_A": "1 O at 1.75, 1 O at 2.61, 1 Hf at 2.81, 1 Hf at 3.21", "height_over_the_clean_slab's_outermost_atom_A": 1.04, "most_displaced_atom_of_the_slab": "O, by 0.53 Å", "adatom's_Bader_charge_e": 0.43, "adatom's_Hirshfeld_moment_muB": 0.04, "highest_filled_and_lowest_empty_level_at_the_sampled_k_points_from_the_vacuum_eV": {"r²SCAN+rVV10": [-4.44, -3.21], "HSE06+D3(BJ)": [-4.62, -2.95]}, "adatom's_rough_share_of_the_motion_along_the_path": 0.74, "atoms_around_the_adatom_A": "Si 0.00 0.00 0.00; O 0.95 0.83 -1.22; O -1.91 1.44 -1.04; Hf -0.86 0.69 -2.58; Hf 2.21 -1.35 -1.90; O 0.40 -1.07 -3.20; O -2.14 -0.88 -2.69; Hf -0.87 -2.62 -2.41; O 1.08 -3.18 -1.66; Hf 2.23 2.23 -2.21; O 3.37 0.45 -1.95; O 0.19 2.61 -2.99"}}, "in_the_other_searches": {"rev-vdW-DF2": {"lowest site": {"nearest_neighbours_A": "1 O at 1.79, 1 O at 1.96, 1 Hf at 2.73, 1 Hf at 2.74, 1 Hf at 3.01", "size_of_the_adatom's_moment_muB": 0.0}, "saddle of the easiest hop": {"nearest_neighbours_A": "1 O at 1.83, 1 Hf at 2.63, 1 O at 2.65, 1 O at 2.79, 1 Hf at 2.96", "size_of_the_adatom's_moment_muB": 0.0}}, "PBEsol": {"lowest site": {"nearest_neighbours_A": "1 O at 1.78, 1 O at 1.92, 1 Hf at 2.70, 1 Hf at 2.71, 1 Hf at 2.98", "size_of_the_adatom's_moment_muB": 0.0}, "saddle of the easiest hop": {"nearest_neighbours_A": "1 O at 1.81, 1 O at 2.58, 1 Hf at 2.60, 1 O at 2.74, 1 Hf at 2.90", "size_of_the_adatom's_moment_muB": 0.0}}}, "clean_surface": {"band_edges_on_a_Γ_centred_2x2_mesh_from_the_vacuum_eV": {"r²SCAN+rVV10": [-6.84, -2.36], "HSE06+D3(BJ)": [-7.53, -1.91]}, "the_same_at_the_k_points_of_the_adatom's_runs,_which_can_miss_the_edges": {"r²SCAN+rVV10": [-6.84, -2.36], "HSE06+D3(BJ)": [-7.53, -1.91]}}, "free_atom": {"moment_muB": {"r²SCAN+rVV10": 2.0, "rev-vdW-DF2": 2.0, "PBEsol": 2.0, "HSE06+D3(BJ)": 2.0}}, "notes_on_the_results": {"doubts": ["The search in r²SCAN+rVV10, rev-vdW-DF2 and PBEsol ended with a site or path that DFT hadn't converged and that might change a barrier."]}, "run_times": ["r²SCAN+rVV10 relaxation of a clean slab (108 atoms): 314 s on 16 vCPUs (AMD EPYC).", "search for sites and paths on the learned potential PET-MAD-S v1.6.0 (109 atoms): 3,720 s on 16 vCPUs (AMD EPYC).", "r²SCAN+rVV10 single points that steer the search in the DFT code, 37 runs (109 atoms): 317 to 2,187 s each on 16 vCPUs (AMD EPYC, AMD EPYC 9755, Intel Xeon, Intel Xeon 6975P-C).", "search for sites and paths on the learned potential PET-MAD-S v1.6.0, corrected to the DFT points so far, 25 runs (109 atoms): 3,860 to 15,881 s each on 16 vCPUs (AMD EPYC, Intel Xeon).", "r²SCAN+rVV10 points that settle a minimum, and its search for lower states, in the DFT code (109 atoms): 2,186 s on 16 vCPUs (AMD EPYC).", "r²SCAN+rVV10 points that settle a saddle, and its search for lower states, in the DFT code, 10 runs (109 atoms): 1,347 to 9,611 s each on 16 vCPUs (AMD EPYC, Intel Xeon).", "r²SCAN+rVV10 single points that steer the search in the DFT code, 5 runs (109 atoms): 16 to 40 s each on one H100.", "r²SCAN+rVV10 points that settle a saddle, and its search for lower states, in the DFT code, 13 runs (109 atoms): 57 to 457 s each on one H100.", "r²SCAN+rVV10 single point of a clean slab, with the search for lower states, in the DFT code (108 atoms): 227 s on 16 vCPUs (AMD EPYC).", "r²SCAN+rVV10 states of a free atom in the DFT code (1 atoms): 167 s on 8 vCPUs (AMD EPYC).", "r²SCAN+rVV10 single point of a clean slab, for its band edges, in the DFT code (108 atoms): 9 s on one H200.", "r²SCAN+rVV10 single points for the adatom's vibrations in the DFT code, 3 runs (109 atoms): 23 to 45 s each on one H100.", "rev-vdW-DF2 relaxation of a clean slab, 2 runs (108 atoms): 100 to 185 s each on 16 vCPUs (AMD EPYC, Intel Xeon 6975P-C).", "rev-vdW-DF2 single point of a clean slab, with the search for lower states, in the DFT code (108 atoms): 292 s on 16 vCPUs (Intel Xeon).", "rev-vdW-DF2 states of a free atom in the DFT code (1 atoms): 146 s on 8 vCPUs (AMD EPYC).", "rev-vdW-DF2 points that settle a minimum, and its search for lower states, in the DFT code, 2 runs (109 atoms): 46 to 109 s each on one H100.", "rev-vdW-DF2 points that settle a saddle, and its search for lower states, in the DFT code, 16 runs (109 atoms): 62 to 358 s each on one H100.", "rev-vdW-DF2 single points that steer the search in the DFT code, 27 runs (109 atoms): 16 to 50 s each on one H100.", "PBEsol relaxation of a clean slab, 2 runs (108 atoms): 100 to 491 s each on 16 vCPUs (Intel Xeon, Intel Xeon 6975P-C).", "PBEsol single point of a clean slab, with the search for lower states, in the DFT code (108 atoms): 836 s on 16 vCPUs (Intel Xeon).", "PBEsol states of a free atom in the DFT code (1 atoms): 57 s on 8 vCPUs (AMD EPYC).", "PBEsol points that settle a minimum, and its search for lower states, in the DFT code, 2 runs (109 atoms): 48 to 104 s each on one H100.", "PBEsol points that settle a saddle, and its search for lower states, in the DFT code, 17 runs (109 atoms): 61 to 241 s each on one H100.", "PBEsol single points that steer the search in the DFT code, 26 runs (109 atoms): 15 to 48 s each on one H100.", "HSE06+D3(BJ) single point of a clean slab, with the search for lower states, in the DFT code (108 atoms): 1,748 s on 32 vCPUs (AMD EPYC).", "HSE06+D3(BJ) states of a free atom in the DFT code (1 atoms): 137 s on 8 vCPUs (AMD EPYC).", "HSE06+D3(BJ) single point of a clean slab, for its band edges, in the DFT code (108 atoms): 179 s on 32 vCPUs (AMD EPYC).", "HSE06+D3(BJ) single points, with the search for lower states, in the DFT code (109 atoms): 258 s on one H100."]}